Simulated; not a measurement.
{"formula": "AlN", "crystal": "AlN", "space_group": "P6_3mc", "property": "how much a point defect lowers the lattice thermal conductivity", "of": {"defect": "Ti between the atoms", "charge": 2, "unpaired_electrons": 2, "masses_amu": {"Ti": 47.9}, "1e20_per_cm3_as_percent_of_the_atoms": 0.1}, "series": ["Defects between the atoms in AlN, at a charge of +2, as scatterers of heat", "Ti between the atoms in AlN, at each charge, as a scatterer of heat", "Ti between the atoms in different crystals, at a charge of +2, as a scatterer of heat"], "method": {"programs": "VASP 6.6.1 for the forces, phono3py 4.13 for three-phonon scattering and the Boltzmann equation, FourPhonon 1.3 for four-phonon scattering, and our own scripts for the sum over the three lowest branches, isotope scattering (by Tamura's formula), relaxations, force constants and T-matrix", "steps": ["The defect's spin and starting structure were taken from a separate search of ours in VASP, among several structures. By that search's energies in r²SCAN, set against HSE06's band edges, this is its stable charge for Fermi levels from 2.32 to 3.74 eV above the valence-band top, in a gap of 5.6 eV.", "It was relaxed in r²SCAN in supercells of 72 and 192 sites, and from r²SCAN's structure in HSE06 and in PBEsol in 72, each at that method's own lattice constants, in a uniform background charge, with its spin held. Since one k-point can distort a defect in the small supercell, r²SCAN relaxed it there with 3 symmetric ones, and the force that one alone then leaves was taken out of the other two methods' relaxations. Its distances and stretching constants are given for the large supercell in r²SCAN, and for the small one in the other two. ", "In each of those, force constants were calculated for the guest and its first neighbours, and for any far-moved or spin-bearing atoms and their neighbours, by moves of ±0.02 Å, with symmetry used for equivalent atoms. In r²SCAN's small supercell that was done for the nearest 15 atoms, out to about the second neighbours, and every method takes the outer ones' part from there. HSE06 and PBEsol take the change from the small supercell to the large one from r²SCAN. Further out, to about 9 Å, the change in the force constants comes from the defect's strain and the pure crystal's third-order constants.", "Each phonon's rate of scattering is the T-matrix's, which holds to all orders for one defect in an endless crystal (after Mingo and others, 2010). It's averaged over the defect's orientations, multiplied by the concentration, and added to the phonon's other rates. A rate that is given for a frequency is a weighted mean over the phonons within about 12% of it, each scaled to it as the fourth power (or within about 20% and as the square, for the pure crystal's). So near a sharp resonance it can be far from the rate at that very frequency. Mass and bonds interfere, so their separate parts don't add up to the whole. A resonance here is a frequency at which one scattering channel's phase shift rises through an odd multiple of π/2, where that channel scatters as strongly as it can. It may be sharp or very broad, and is counted only if the shift goes on by at least 0.1π before it falls back. The shifts are found with the crystal's spectrum smoothed over about 0.2% of its highest frequency, so a resonance that needs a sharper feature of that spectrum, such as a flat band's edge, isn't counted. In 200 tests on coarser grids of frequencies and wavevectors, 96% gave the same result within 3%. In the others the lowest resonance moved by up to 60%, or was found on only one grid.", "The pure crystal was relaxed in each method, at 0 K and with no thermal expansion. HSE06's was relaxed in r²SCAN with the hybrid's change in the forces and stress added, as found in a supercell of 72 atoms.", "Its harmonic force constants come from moving each atom by ±0.02 Å, in r²SCAN in a supercell of 192 atoms. HSE06's and PBEsol's are those, plus the method's own difference from r²SCAN in 72 atoms. Each supercell has one k-point, away from Γ, and a cutoff of 420 eV. The dipoles' long-range part has VASP's Born charges in PBEsol, and the electronic permittivity in r²SCAN from our DFT code. It's multiplied by 1.01 in HSE06 and 0.92 in PBEsol, as fitted to their distant force constants.", "Its third- and fourth-order constants were fitted to the forces in small, randomly shaken supercells, in r²SCAN and in PBEsol. HSE06 has no fit of its own. It takes r²SCAN's, with the third order multiplied by 0.99, the ratio of the two methods' cubic forces in one shaken supercell.", "The conductivity is the lattice's alone, with three-phonon, four-phonon and natural isotope scattering, and is a mean over directions unless one is named. Relaxation times were summed over a mesh of 10,625 wavevectors, except in the three lowest branches, which our own script summed over 6,000 distinct ones that crowd towards Γ. There the three- and four-phonon rates are interpolated, with the three-phonon ones near Γ calculated on meshes two and four times as fine. For longer waves than were calculated, both are taken to fall as the square of the frequency. What the full solution of the Boltzmann equation adds to the relaxation times' result was taken from a mesh of 2,025 wavevectors, and the tunnelling between branches was added."], "known_error": "This method missed our pass mark against measurements at 300 K. For 11 impurities that give few free carriers, r²SCAN's added thermal resistivity is typically off by a factor of 1.6, either way, where the mark was 1.5. The worst three are off by 2.5 to 3, and the conductivity itself typically by 22%. Of 21 pairs of their samples that differ clearly, 15 are in the right order. A twelfth impurity gave no result. No interstitial is in that check. It's much worse for dopants that give free carriers. For five in Si, 3C-SiC and GaN, the measured added resistivity is typically four times r²SCAN's, and can be far more, probably because the carriers' own scattering is left out. So these values aren't those of a crystal with that many free carriers. The change in the force constants is cut off beyond the nearest atoms, in every method alike. Against r²SCAN's own forces for a frozen sound wave, on ten dopants, that put the bonds' part of the scattering off by about 10% in the middle of the acoustic band, and by a typical factor of 1.5 (2.7 at worst) at the lowest frequencies tested, either way. Against published calculations of 12 defects, r²SCAN's added resistivity is within 40% for nine. For three shallow dopants it's about two to four times smaller than theirs, which we haven't explained."}, "results": {"r²SCAN": {"mean_conductivity_at_300_K_without_free_carriers_W_per_m_K": {"pure": 339, "1e17 per cm³": 338, "1e18 per cm³": 331, "1e19 per cm³": 281, "1e20 per cm³": 145, "1e21 per cm³": 49.0}, "defects_per_cm3_that_lower_it_by": {"a tenth": 5e+18, "half": 6.7e+19}, "with_1e20_defects_per_cm3": {"fall_at_300_K_percent": 57, "added_thermal_resistivity_at_300_K_m_K_per_kW": 3.9, "conductivity_at_300_K_with_part_of_the_scattering_W_per_m_K": {"the change of the bonds alone, as if the guest had no mass": 174}, "other_conductivities_W_per_m_K": {"across c, at 300 K": {"pure": 347, "with_defects": 153}, "along c, at 300 K": {"pure": 324, "with_defects": 129}, "at 200 K": {"pure": 724, "with_defects": 214}, "at 400 K": {"pure": 219, "with_defects": 113}, "at 600 K": {"pure": 129, "with_defects": 80.5}, "with boundaries that limit free paths to 20 nm, at 300 K": {"pure": 36.8, "with_defects": 25.0}, "with boundaries that limit free paths to 100 nm, at 300 K": {"pure": 103, "with_defects": 49.4}, "with boundaries that limit free paths to 1000 nm, at 300 K": {"pure": 227, "with_defects": 86.9}}, "below_which_half_of_the_heat_is_carried_by_relaxation_times_at_300_K": {"frequency_THz": {"pure": 5.4}, "free_path_nm": {"pure": 280}}, "mean_scattering_rates_of_phonons_at_300_K_per_ns": {"2 THz": {"by_the_defects": 0.79, "by_their_bonds_alone": 0.38, "in_the_pure_crystal": 3.2}, "3 THz": {"by_the_defects": 6.1, "by_their_bonds_alone": 2.7, "in_the_pure_crystal": 7.0}, "4 THz": {"by_the_defects": 62, "by_their_bonds_alone": 17, "in_the_pure_crystal": 13}, "6 THz": {"by_the_defects": 86, "by_their_bonds_alone": 89, "in_the_pure_crystal": 32}, "8 THz": {"by_the_defects": 170, "by_their_bonds_alone": 150, "in_the_pure_crystal": 63}, "12 THz": {"by_the_defects": 220, "by_their_bonds_alone": 220, "in_the_pure_crystal": 150}}}, "lowest_resonance": {"frequency_THz": 4.6}, "the_guest's_neighbours": [{"to": "1 N", "distance_Å": 2.0, "stretching_constant_eV_per_Å2": 11.7}, {"to": "2 N", "distance_Å": 2.16, "stretching_constant_eV_per_Å2": 6.5}, {"to": "2 N", "distance_Å": 2.26, "stretching_constant_eV_per_Å2": 3.3}, {"to": "2 Al", "distance_Å": 2.34, "stretching_constant_eV_per_Å2": 10.3}, {"to": "1 Al", "distance_Å": 2.41, "stretching_constant_eV_per_Å2": 9.2}, {"to": "1 N", "distance_Å": 2.44, "stretching_constant_eV_per_Å2": -0.1}], "principal_stiffnesses_against_moving_that_atom_alone_eV_per_Å2": {"Ti": [21.9, 25.6, 26.4]}}, "HSE06": {"mean_conductivity_at_300_K_without_free_carriers_W_per_m_K": {"pure": 334, "1e17 per cm³": 334, "1e18 per cm³": 327, "1e19 per cm³": 277, "1e20 per cm³": 143, "1e21 per cm³": 48.0}, "defects_per_cm3_that_lower_it_by": {"a tenth": 5.1e+18, "half": 6.8e+19}, "with_1e20_defects_per_cm3": {"fall_at_300_K_percent": 57, "added_thermal_resistivity_at_300_K_m_K_per_kW": 4.0, "conductivity_at_300_K_with_part_of_the_scattering_W_per_m_K": {"the change of the bonds alone, as if the guest had no mass": 170}, "other_conductivities_W_per_m_K": {"across c, at 300 K": {"pure": 342, "with_defects": 151}, "along c, at 300 K": {"pure": 320, "with_defects": 128}, "at 200 K": {"pure": 712, "with_defects": 209}, "at 400 K": {"pure": 216, "with_defects": 112}, "at 600 K": {"pure": 127, "with_defects": 79.8}, "with boundaries that limit free paths to 20 nm, at 300 K": {"pure": 36.8, "with_defects": 25.0}, "with boundaries that limit free paths to 100 nm, at 300 K": {"pure": 102, "with_defects": 49.3}, "with boundaries that limit free paths to 1000 nm, at 300 K": {"pure": 224, "with_defects": 86.2}}, "below_which_half_of_the_heat_is_carried_by_relaxation_times_at_300_K": {"frequency_THz": {"pure": 5.3}, "free_path_nm": {"pure": 280}}, "mean_scattering_rates_of_phonons_at_300_K_per_ns": {"2 THz": {"by_the_defects": 0.86, "by_their_bonds_alone": 0.42, "in_the_pure_crystal": 3.3}, "3 THz": {"by_the_defects": 7.0, "by_their_bonds_alone": 3.2, "in_the_pure_crystal": 7.1}, "4 THz": {"by_the_defects": 82, "by_their_bonds_alone": 22, "in_the_pure_crystal": 14}, "6 THz": {"by_the_defects": 84, "by_their_bonds_alone": 83, "in_the_pure_crystal": 32}, "8 THz": {"by_the_defects": 170, "by_their_bonds_alone": 150, "in_the_pure_crystal": 65}, "12 THz": {"by_the_defects": 220, "by_their_bonds_alone": 210, "in_the_pure_crystal": 150}}}, "lowest_resonance": {"frequency_THz": 4.5}, "the_guest's_neighbours": [{"to": "1 N", "distance_Å": 2.0, "stretching_constant_eV_per_Å2": 11.4}, {"to": "2 N", "distance_Å": 2.16, "stretching_constant_eV_per_Å2": 6.3}, {"to": "2 N", "distance_Å": 2.25, "stretching_constant_eV_per_Å2": 3.3}, {"to": "2 Al", "distance_Å": 2.34, "stretching_constant_eV_per_Å2": 10.3}, {"to": "1 Al", "distance_Å": 2.41, "stretching_constant_eV_per_Å2": 9.1}, {"to": "1 N", "stretching_constant_eV_per_Å2": -0.4}], "principal_stiffnesses_against_moving_that_atom_alone_eV_per_Å2": {"Ti": [22.1, 26.1, 26.1]}}, "PBEsol": {"mean_conductivity_at_300_K_without_free_carriers_W_per_m_K": {"pure": 308, "1e17 per cm³": 307, "1e18 per cm³": 301, "1e19 per cm³": 254, "1e20 per cm³": 128, "1e21 per cm³": 42.2}, "defects_per_cm3_that_lower_it_by": {"a tenth": 4.8e+18, "half": 6.3e+19}, "with_1e20_defects_per_cm3": {"fall_at_300_K_percent": 58, "added_thermal_resistivity_at_300_K_m_K_per_kW": 4.6, "conductivity_at_300_K_with_part_of_the_scattering_W_per_m_K": {"the change of the bonds alone, as if the guest had no mass": 151}, "other_conductivities_W_per_m_K": {"across c, at 300 K": {"pure": 314, "with_defects": 134}, "along c, at 300 K": {"pure": 297, "with_defects": 115}, "at 200 K": {"pure": 644, "with_defects": 182}, "at 400 K": {"pure": 201, "with_defects": 101}, "at 600 K": {"pure": 118, "with_defects": 73.0}, "with boundaries that limit free paths to 20 nm, at 300 K": {"pure": 35.5, "with_defects": 24.2}, "with boundaries that limit free paths to 100 nm, at 300 K": {"pure": 97.6, "with_defects": 47.0}, "with boundaries that limit free paths to 1000 nm, at 300 K": {"pure": 211, "with_defects": 80.3}}, "below_which_half_of_the_heat_is_carried_by_relaxation_times_at_300_K": {"frequency_THz": {"pure": 5.2}, "free_path_nm": {"pure": 260}}, "mean_scattering_rates_of_phonons_at_300_K_per_ns": {"2 THz": {"by_the_defects": 1.1, "by_their_bonds_alone": 0.61, "in_the_pure_crystal": 3.7}, "3 THz": {"by_the_defects": 11, "by_their_bonds_alone": 5.1, "in_the_pure_crystal": 7.8}, "4 THz": {"by_the_defects": 130, "by_their_bonds_alone": 43, "in_the_pure_crystal": 15}, "6 THz": {"by_the_defects": 110, "by_their_bonds_alone": 89, "in_the_pure_crystal": 36}, "8 THz": {"by_the_defects": 180, "by_their_bonds_alone": 160, "in_the_pure_crystal": 70}, "12 THz": {"by_the_defects": 210, "by_their_bonds_alone": 210, "in_the_pure_crystal": 180}}}, "lowest_resonance": {"frequency_THz": 4.2}, "the_guest's_neighbours": [{"to": "1 N", "distance_Å": 1.99, "stretching_constant_eV_per_Å2": 11.1}, {"to": "2 N", "distance_Å": 2.15, "stretching_constant_eV_per_Å2": 5.9}, {"to": "2 N", "distance_Å": 2.25, "stretching_constant_eV_per_Å2": 2.7}, {"to": "2 Al", "distance_Å": 2.35, "stretching_constant_eV_per_Å2": 10.0}, {"to": "1 Al", "distance_Å": 2.41, "stretching_constant_eV_per_Å2": 8.9}, {"to": "1 N", "stretching_constant_eV_per_Å2": -0.5}], "principal_stiffnesses_against_moving_that_atom_alone_eV_per_Å2": {"Ti": [21.1, 25.0, 25.3]}}}, "structure": {"host": {"cell_in_Å": {"r²SCAN": {"a": 3.105, "c": 4.976}, "HSE06": {"a": 3.104, "c": 4.975}, "PBEsol": {"a": 3.113, "c": 4.982}}, "sites_in_r²SCAN": [["Al", "2b", 0.3333, 0.6667, 0.0017], ["N", "2b", 0.3333, 0.6667, 0.3833]], "starting_structure": "a measured one from the Crystallography Open Database"}, "the_guest's_place_in_r²SCAN_as_fractions_of_the_cell": [0.045, 0.089, 0.172], "nearby_atoms_in_r²SCAN_in_Å_from_the_guest_with_x_along_a_and_y_in_the_plane_of_a_and_b": [["Ti", 0.0, 0.0, 0.0], ["N", 0.0, 1.52, 1.3], ["N", 1.55, -1.11, 1.02], ["N", -1.55, -1.11, 1.02], ["N", -1.57, 0.62, -1.5], ["N", 1.57, 0.62, -1.5], ["Al", 1.72, -1.25, -0.98], ["Al", -1.72, -1.25, -0.98], ["Al", 0.0, 1.68, -1.73], ["N", 0.0, -1.99, -1.42], ["Al", 1.65, 0.72, 1.79], ["Al", -1.65, 0.72, 1.79], ["Al", 0.0, -2.09, 1.7]]}, "notes": {"on all the methods": ["These values are for this defect alone, spread at random, with no clusters or precipitates. The higher concentrations may be far more than the crystal can dissolve.", "A charged defect comes with free carriers or with other defects that balance its charge, and their own scattering is left out, as is any heat that carriers conduct. For a shallow dopant, the free carriers can scatter more than the dopant does.", "The charge's pull on the ions is included only within the supercell. In 16 tests in r²SCAN, carrying it on to 11 Å by Coulomb's law typically raised the added resistivity by about 10% (from −4 to +21%), so it's probably a little low here, unless other charges screen that pull. The rates at the lowest frequencies typically rose by half, and at most nearly threefold, while some others fell. In 56 more tests it moved the lowest resonance by over 10% in about a tenth, and at most by a factor of two.", "Scattering by the defect's spin, or by its hopping between equivalent distortions, is left out.", "Spin–orbit coupling is left out.", "In r²SCAN, the added resistivity at 1e20 per cm³ changes by 1.9% without the finest mesh of wavevectors, by relaxation times, and by under 0.1% if the second neighbours' own force constants come from the strain alone.", "The pure crystal's own force constants and scattering rates were calculated once beforehand, in 203 core-hours, which the runs below leave out.", "VASP prints its BRMIX warning once in a charged cell's first, rough run, since that starts from neutral atoms' density. That one is harmless."]}, "run_times": ["r²SCAN relaxation in VASP, 3 runs (73 to 193 atoms): 553 to 1,820 s each on 32 vCPUs (AMD EPYC, Intel Xeon).", "r²SCAN relaxation in VASP (73 atoms): 149 s on 16 vCPUs (Intel Xeon).", "r²SCAN force constants in VASP, 3 runs (73 atoms): 704 to 2,328 s each on 16 vCPUs (AMD EPYC).", "the change in the force constants, and the supercell's stability, 4 runs: 2 to 3 s each on 4 vCPUs (AMD EPYC).", "r²SCAN force constants in VASP, 10 runs (193 atoms): 1,870 to 4,114 s each on 32 vCPUs (AMD EPYC, Intel Xeon).", "the T-matrix, and the Boltzmann equation in phono3py, 3 runs: 281 to 322 s each on 16 vCPUs (AMD EPYC).", "the scattering's phase shifts, for any resonances, 3 runs: 61 to 76 s each on 16 vCPUs (AMD EPYC).", "HSE06 relaxation in VASP (73 atoms): 685 s on 16 vCPUs (Intel Xeon).", "HSE06 single point, with the orbitals' phases, in VASP (73 atoms): 418 s on 16 vCPUs (Intel Xeon).", "HSE06 force constants in VASP, 5 runs (73 atoms): 2,239 to 3,465 s each on 16 vCPUs (AMD EPYC).", "PBEsol relaxation in VASP (73 atoms): 372 s on 16 vCPUs (AMD EPYC).", "PBEsol force constants in VASP (73 atoms): 1,886 s on 16 vCPUs (Intel Xeon)."]}